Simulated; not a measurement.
{"material": "Cd₀.₃₁₂₅Mg₀.₆₈₇₅S/Ge on Ge(110)", "family": "junctions between semiconductors of different families", "design": {"substrate": "Ge", "face": "110", "first": "Cd0.3125Mg0.6875S", "second": "Ge"}, "junction": "Cd₀.₃₁₂₅Mg₀.₆₈₇₅S/Ge on Ge(110)", "substrate": "Ge", "face": "110", "method": "VASP. Each layer is strained to the substrate's lattice and relaxed in r²SCAN+rVV10. Its band edges are HSE06's, plus the shift that spin–orbit coupling gives the valence edge in r²SCAN. A superlattice of the two, relaxed in r²SCAN, lines them up. An alloy's conduction edge is the centre of its lowest unfolded valley. Its valence edge comes from the centre of its cell's three top levels, split again by the standard three-band formula, with its parents' calculated splitting under this strain and the cell's own strength of spin–orbit coupling.", "check_against_measurements": {"summary": "Against 14 measured junctions between families, the barrier for holes missed by 0.38 eV on average and by up to 0.75. Ten have germanium or its tin alloy as one side, six of them from one laboratory, and all ten steps came out too large in size. Only two join a III–V to a II–VI, and both came out about 0.2 eV too small. The other two, with silicon and copper chloride, came out 0.6 eV too small, and silicon-rich layers were left out of these rules after that was seen. Ten were measured on (001), where the offset depends on the interface's make-up, and all were calculated on (110). Barriers for electrons missed by 0.34 on average, their changes were no better than predicting none, and the gaps weren't scored.", "properties": {"barrier for holes": {"bar": "missed, with values 0.38 eV off on average against a bar of 0.34, though its error in a change is 0.17 where predicting no change has 0.49", "least_change_taken_as_resolved": "0.65 eV"}}, "failed": {"barrier for electrons": "an error in a change of 0.34 eV, against a bar of 0.17 and 0.33 for predicting no change"}}, "limits": "The atoms are at rest and the interfaces abrupt. Each layer is taken as coherent and uniform, whether or not it could be grown so. This method's gaps are mostly too small, by up to about 0.3 eV in cubic III–V compounds, 0.5 in cubic II–VI ones and 0.9 in ZnO, so it can close a narrow gap that is really open. Real interfaces between families mix and dope each other, which is left out. Against the centre of the top levels in cells of 256 atoms, in r²SCAN without spin–orbit coupling, an alloy's valence edge was mostly within 0.04 eV, but up to 0.12 too low in alloys of very unlike anions, whose highest, partly localised level lay up to 0.18 above it. The small cell also mixes the valleys, so the conduction edge can lie 0.3 eV above the cell's lowest level, and is then uncertain by about 0.1.", "definition": "A barrier is the step in energy that a carrier meets in passing from the first layer into the second, as the mean of the superlattice's two interfaces. For electrons it is the second layer's conduction edge less the first's, and for holes the first layer's valence edge less the second's.", "barriers_eV": {"HSE06": {"electrons": -0.116, "holes": -2.604}, "HSE06 with spin–orbit coupling": {"electrons": -0.116, "holes": -2.691}}, "alignment_as_calculated": "of type I, with both carriers in the second layer, though its smaller barrier is near enough to zero for the method's error to change the type", "first_layer": {"material": "Cd0.3125Mg0.6875S", "cell": "one special quasirandom structure of 32 atoms", "unstrained_a_by_Vegards_law_A": 5.714, "mean_strain_in_plane_percent": -1.12, "strain_along_growth_axis_percent": 1.22, "mean_tensile_stress_in_plane_GPa": -0.9, "mean_bond_lengths_A": {"Cd–S": 2.526, "Mg–S": 2.44}, "band_gap_eV": {"HSE06": 3.532, "HSE06 with spin–orbit coupling": 3.523}, "HSE06_valleys_above_conduction_edge_eV": {"Γ": [0.0], "X": [1.05, 1.05, 1.0], "Δ": [1.22, 1.22, 1.17], "L": [1.82, 1.8, 1.65, 1.66]}, "splitting_of_top_two_valence_bands_from_its_parents_under_this_strain_eV": 0.048, "small_cells_own_highest_level_above_the_valence_edge_eV": 0.022, "structure_before_relaxing": {"cell_A": [[7.99, 0.0, 0.0], [0.0, 11.3, 0.0], [0.0, 0.0, 8.136]], "symbols": ["Cd", "S", "Mg", "S", "Cd", "S", "Cd", "S", "Mg", "S", "Cd", "S", "Mg", "S", "Mg", "S", "Cd", "S", "Mg", "S", "Mg", "S", "Mg", "S", "Mg", "S", "Mg", "S", "Mg", "S", "Mg", "S"], "positions_A": [[0.0, 0.0, 1.017], [0.0, 1.412, 3.051], [1.998, 2.825, 3.051], [1.998, 4.238, 1.017], [0.0, 0.0, 5.085], [0.0, 1.412, 7.119], [1.998, 2.825, 7.119], [1.998, 4.238, 5.085], [0.0, 5.65, 1.017], [0.0, 7.062, 3.051], [1.998, 8.475, 3.051], [1.998, 9.888, 1.017], [0.0, 5.65, 5.085], [0.0, 7.062, 7.119], [1.998, 8.475, 7.119], [1.998, 9.888, 5.085], [3.995, 0.0, 1.017], [3.995, 1.412, 3.051], [5.993, 2.825, 3.051], [5.993, 4.238, 1.017], [3.995, 0.0, 5.085], [3.995, 1.412, 7.119], [5.993, 2.825, 7.119], [5.993, 4.238, 5.085], [3.995, 5.65, 1.017], [3.995, 7.062, 3.051], [5.993, 8.475, 3.051], [5.993, 9.888, 1.017], [3.995, 5.65, 5.085], [3.995, 7.062, 7.119], [5.993, 8.475, 7.119], [5.993, 9.888, 5.085]]}, "structure_after_relaxing": {"cell_A": [[7.99, 0.0, 0.0], [0.0, 11.3, 0.0], [0.0, 0.0, 8.179]], "symbols": ["Cd", "S", "Mg", "S", "Cd", "S", "Cd", "S", "Mg", "S", "Cd", "S", "Mg", "S", "Mg", "S", "Cd", "S", "Mg", "S", "Mg", "S", "Mg", "S", "Mg", "S", "Mg", "S", "Mg", "S", "Mg", "S"], "positions_A": [[-0.021, 0.01, 1.025], [-0.014, 1.495, 3.066], [2.0, 2.854, 3.067], [2.001, 4.282, 1.082], [-0.045, -0.016, 5.098], [-0.061, 1.46, 7.147], [2.016, 2.888, 7.144], [1.999, 4.296, 5.038], [-0.002, 5.673, 1.021], [-0.058, 6.994, 3.071], [2.014, 8.439, 3.091], [2.006, 9.818, 0.975], [-0.004, 5.672, 5.114], [0.001, 7.032, 7.152], [1.998, 8.441, 7.156], [2.047, 9.87, 5.178], [4.02, 0.036, 1.037], [4.006, 1.462, 3.131], [5.99, 2.906, 3.068], [5.994, 4.246, 1.016], [3.997, 0.022, 5.111], [4.072, 1.42, 7.101], [5.992, 2.906, 7.155], [5.999, 4.251, 5.117], [4.003, 5.666, 1.017], [4.067, 6.973, 3.066], [5.991, 8.445, 3.069], [5.988, 9.748, 1.024], [4.006, 5.664, 5.115], [3.989, 7.019, 7.155], [5.986, 8.437, 7.152], [5.906, 9.791, 5.106]]}}, "second_layer": {"material": "Ge", "cell": "four atoms", "unstrained_a_by_Vegards_law_A": 5.65, "mean_strain_in_plane_percent": 0.0, "strain_along_growth_axis_percent": -0.0, "mean_tensile_stress_in_plane_GPa": -0.1, "mean_bond_lengths_A": {"Ge–Ge": 2.447}, "band_gap_eV": {"HSE06": 0.812, "HSE06 with spin–orbit coupling": 0.716}, "HSE06_valleys_above_conduction_edge_eV": {"L": [-0.0, -0.0, 0.0, 0.0], "Γ": [0.09], "Δ": [0.24, 0.24, 0.24], "X": [0.44, 0.44, 0.44]}, "r2SCAN_splitting_of_top_two_valence_bands_eV": 0.0, "structure_before_relaxing": {"cell_A": [[3.995, 0.0, 0.0], [0.0, 5.65, 0.0], [0.0, 0.0, 3.995]], "symbols": ["Ge", "Ge", "Ge", "Ge"], "positions_A": [[0.0, 0.0, 0.999], [0.0, 1.412, 2.996], [1.998, 2.825, 2.996], [1.998, 4.238, 0.999]]}, "structure_after_relaxing": {"cell_A": [[3.995, 0.0, 0.0], [0.0, 5.65, 0.0], [0.0, 0.0, 3.995]], "symbols": ["Ge", "Ge", "Ge", "Ge"], "positions_A": [[0.0, 0.0, 0.999], [0.0, 1.412, 2.996], [1.998, 2.825, 2.996], [1.998, 4.238, 0.999]]}}, "superlattice_before_relaxing": {"cell_A": [[7.99, 0.0, 0.0], [0.0, 11.3, 0.0], [0.0, 0.0, 32.339]], "symbols": ["Cd", "S", "Mg", "S", "Cd", "S", "Cd", "S", "Mg", "S", "Cd", "S", "Mg", "S", "Mg", "S", "Cd", "S", "Mg", "S", "Mg", "S", "Mg", "S", "Mg", "S", "Mg", "S", "Mg", "S", "Mg", "S", "Cd", "S", "Mg", "S", "Cd", "S", "Cd", "S", "Mg", "S", "Cd", "S", "Mg", "S", "Mg", "S", "Cd", "S", "Mg", "S", "Mg", "S", "Mg", "S", "Mg", "S", "Mg", "S", "Mg", "S", "Mg", "S", "Ge", "Ge", "Ge", "Ge", "Ge", "Ge", "Ge", "Ge", "Ge", "Ge", "Ge", "Ge", "Ge", "Ge", "Ge", "Ge", "Ge", "Ge", "Ge", "Ge", "Ge", "Ge", "Ge", "Ge", "Ge", "Ge", "Ge", "Ge", "Ge", "Ge", "Ge", "Ge", "Ge", "Ge", "Ge", "Ge", "Ge", "Ge", "Ge", "Ge", "Ge", "Ge", "Ge", "Ge", "Ge", "Ge", "Ge", "Ge", "Ge", "Ge", "Ge", "Ge", "Ge", "Ge", "Ge", "Ge", "Ge", "Ge", "Ge", "Ge", "Ge", "Ge", "Ge", "Ge"], "positions_A": [[7.969, 0.01, 1.025], [7.977, 1.495, 3.066], [2.0, 2.854, 3.067], [2.001, 4.282, 1.082], [7.945, 11.284, 5.098], [7.93, 1.46, 7.147], [2.016, 2.888, 7.144], [1.999, 4.296, 5.038], [7.988, 5.673, 1.021], [7.932, 6.994, 3.071], [2.014, 8.439, 3.091], [2.006, 9.818, 0.975], [7.987, 5.672, 5.114], [0.001, 7.032, 7.152], [1.998, 8.441, 7.156], [2.047, 9.87, 5.178], [4.02, 0.036, 1.037], [4.006, 1.462, 3.131], [5.99, 2.906, 3.068], [5.994, 4.246, 1.016], [3.997, 0.022, 5.111], [4.072, 1.42, 7.101], [5.992, 2.906, 7.155], [5.999, 4.251, 5.117], [4.003, 5.666, 1.017], [4.067, 6.973, 3.066], [5.991, 8.445, 3.069], [5.988, 9.748, 1.024], [4.006, 5.664, 5.115], [3.989, 7.019, 7.155], [5.986, 8.437, 7.152], [5.906, 9.791, 5.106], [7.969, 0.01, 9.204], [7.977, 1.495, 11.246], [2.0, 2.854, 11.246], [2.001, 4.282, 9.261], [7.945, 11.284, 13.277], [7.93, 1.46, 15.327], [2.016, 2.888, 15.323], [1.999, 4.296, 13.217], [7.988, 5.673, 9.2], [7.932, 6.994, 11.25], [2.014, 8.439, 11.27], [2.006, 9.818, 9.154], [7.987, 5.672, 13.293], [0.001, 7.032, 15.332], [1.998, 8.441, 15.335], [2.047, 9.87, 13.358], [4.02, 0.036, 9.217], [4.006, 1.462, 11.31], [5.99, 2.906, 11.247], [5.994, 4.246, 9.196], [3.997, 0.022, 13.29], [4.072, 1.42, 15.28], [5.992, 2.906, 15.335], [5.999, 4.251, 13.296], [4.003, 5.666, 9.197], [4.067, 6.973, 11.246], [5.991, 8.445, 11.249], [5.988, 9.748, 9.203], [4.006, 5.664, 13.294], [3.989, 7.019, 15.335], [5.986, 8.437, 15.331], [5.906, 9.791, 13.286], [7.99, 0.0, 17.357], [7.99, 1.412, 19.355], [1.998, 2.825, 19.355], [1.998, 4.238, 17.357], [7.99, 0.0, 21.352], [7.99, 1.412, 23.35], [1.998, 2.825, 23.35], [1.998, 4.238, 21.352], [7.99, 0.0, 25.348], [7.99, 1.412, 27.345], [1.998, 2.825, 27.345], [1.998, 4.238, 25.348], [7.99, 0.0, 29.343], [7.99, 1.412, 31.34], [1.998, 2.825, 31.34], [1.998, 4.238, 29.343], [7.99, 5.65, 17.357], [7.99, 7.062, 19.355], [1.998, 8.475, 19.355], [1.998, 9.888, 17.357], [7.99, 5.65, 21.352], [7.99, 7.062, 23.35], [1.998, 8.475, 23.35], [1.998, 9.888, 21.352], [7.99, 5.65, 25.348], [7.99, 7.062, 27.345], [1.998, 8.475, 27.345], [1.998, 9.888, 25.348], [7.99, 5.65, 29.343], [7.99, 7.062, 31.34], [1.998, 8.475, 31.34], [1.998, 9.888, 29.343], [3.995, 0.0, 17.357], [3.995, 1.412, 19.355], [5.993, 2.825, 19.355], [5.993, 4.238, 17.357], [3.995, 0.0, 21.352], [3.995, 1.412, 23.35], [5.993, 2.825, 23.35], [5.993, 4.238, 21.352], [3.995, 0.0, 25.348], [3.995, 1.412, 27.345], [5.993, 2.825, 27.345], [5.993, 4.238, 25.348], [3.995, 0.0, 29.343], [3.995, 1.412, 31.34], [5.993, 2.825, 31.34], [5.993, 4.238, 29.343], [3.995, 5.65, 17.357], [3.995, 7.062, 19.355], [5.993, 8.475, 19.355], [5.993, 9.888, 17.357], [3.995, 5.65, 21.352], [3.995, 7.062, 23.35], [5.993, 8.475, 23.35], [5.993, 9.888, 21.352], [3.995, 5.65, 25.348], [3.995, 7.062, 27.345], [5.993, 8.475, 27.345], [5.993, 9.888, 25.348], [3.995, 5.65, 29.343], [3.995, 7.062, 31.34], [5.993, 8.475, 31.34], [5.993, 9.888, 29.343]]}, "superlattice_after_relaxing": {"cell_A": [[7.99, 0.0, 0.0], [0.0, 11.3, 0.0], [0.0, 0.0, 32.339]], "symbols": ["Cd", "S", "Mg", "S", "Cd", "S", "Cd", "S", "Mg", "S", "Cd", "S", "Mg", "S", "Mg", "S", "Cd", "S", "Mg", "S", "Mg", "S", "Mg", "S", "Mg", "S", "Mg", "S", "Mg", "S", "Mg", "S", "Cd", "S", "Mg", "S", "Cd", "S", "Cd", "S", "Mg", "S", "Cd", "S", "Mg", "S", "Mg", "S", "Cd", "S", "Mg", "S", "Mg", "S", "Mg", "S", "Mg", "S", "Mg", "S", "Mg", "S", "Mg", "S", "Ge", "Ge", "Ge", "Ge", "Ge", "Ge", "Ge", "Ge", "Ge", "Ge", "Ge", "Ge", "Ge", "Ge", "Ge", "Ge", "Ge", "Ge", "Ge", "Ge", "Ge", "Ge", "Ge", "Ge", "Ge", "Ge", "Ge", "Ge", "Ge", "Ge", "Ge", "Ge", "Ge", "Ge", "Ge", "Ge", "Ge", "Ge", "Ge", "Ge", "Ge", "Ge", "Ge", "Ge", "Ge", "Ge", "Ge", "Ge", "Ge", "Ge", "Ge", "Ge", "Ge", "Ge", "Ge", "Ge", "Ge", "Ge", "Ge", "Ge", "Ge", "Ge", "Ge", "Ge"], "positions_A": [[7.967, -0.033, 0.948], [7.988, 1.262, 3.154], [2.011, 2.588, 3.082], [1.999, 4.032, 1.039], [7.967, 11.027, 5.151], [7.931, 1.213, 7.19], [2.018, 2.64, 7.121], [1.999, 4.064, 5.024], [7.985, 5.47, 1.095], [7.922, 6.744, 3.157], [2.008, 8.181, 3.053], [2.001, 9.683, 0.994], [7.969, 5.398, 5.174], [-0.005, 6.768, 7.188], [2.0, 8.158, 7.134], [2.055, 9.59, 5.167], [4.018, -0.017, 0.986], [3.996, 1.213, 3.239], [5.978, 2.597, 3.111], [5.991, 4.02, 1.044], [4.009, -0.27, 5.156], [4.062, 1.153, 7.126], [5.979, 2.627, 7.147], [5.992, 3.988, 5.127], [4.001, 5.468, 1.076], [4.069, 6.723, 3.143], [5.987, 8.195, 3.058], [5.99, 9.627, 1.053], [4.016, 5.399, 5.171], [3.995, 6.757, 7.19], [5.985, 8.17, 7.13], [5.925, 9.531, 5.1], [7.969, -0.244, 9.246], [7.986, 1.252, 11.283], [2.008, 2.612, 11.218], [2.001, 4.033, 9.242], [7.971, 11.048, 13.327], [7.965, 1.246, 15.394], [2.028, 2.811, 15.403], [1.998, 4.049, 13.163], [7.969, 5.391, 9.214], [7.916, 6.715, 11.267], [2.005, 8.15, 11.203], [2.0, 9.557, 9.116], [7.975, 5.374, 13.301], [-0.006, 6.863, 15.305], [1.998, 8.291, 15.292], [2.052, 9.615, 13.262], [4.017, -0.228, 9.243], [3.996, 1.206, 11.335], [5.978, 2.619, 11.212], [5.985, 3.968, 9.181], [3.997, -0.251, 13.297], [4.025, 1.175, 15.316], [5.973, 2.651, 15.27], [5.991, 3.975, 13.236], [4.012, 5.394, 9.215], [4.072, 6.702, 11.267], [5.988, 8.176, 11.206], [5.99, 9.489, 9.177], [4.009, 5.376, 13.309], [3.997, 6.855, 15.32], [5.987, 8.307, 15.261], [5.921, 9.575, 13.186], [7.984, 0.094, 17.455], [7.983, 1.691, 19.324], [1.998, 3.092, 19.386], [2.003, 4.435, 17.362], [7.992, 0.271, 21.326], [7.991, 1.689, 23.323], [1.999, 3.099, 23.376], [1.999, 4.501, 21.377], [7.99, 0.272, 25.313], [7.99, 1.676, 27.309], [1.999, 3.087, 27.371], [1.999, 4.512, 25.373], [7.99, 0.269, 29.299], [7.987, 1.594, 31.331], [1.999, 2.978, 31.243], [1.999, 4.546, 29.349], [7.959, 5.776, 17.446], [7.989, 7.36, 19.332], [1.997, 8.772, 19.351], [1.993, 10.005, 17.25], [7.992, 5.913, 21.32], [7.992, 7.333, 23.323], [1.999, 8.748, 23.361], [1.998, 10.156, 21.363], [7.991, 5.925, 25.328], [7.992, 7.337, 27.324], [1.998, 8.749, 27.365], [1.998, 10.162, 25.36], [7.993, 5.955, 29.333], [7.995, 7.163, 31.45], [1.997, 8.563, 31.261], [1.997, 10.157, 29.382], [4.002, 0.086, 17.433], [4.004, 1.69, 19.306], [5.993, 3.115, 19.355], [5.988, 4.346, 17.248], [3.996, 0.269, 21.315], [3.996, 1.687, 23.318], [5.993, 3.1, 23.363], [5.993, 4.504, 21.362], [3.997, 0.272, 25.314], [3.997, 1.674, 27.314], [5.993, 3.089, 27.367], [5.993, 4.511, 25.365], [3.996, 0.267, 29.309], [3.999, 1.591, 31.346], [5.992, 2.981, 31.236], [5.993, 4.552, 29.345], [4.027, 5.783, 17.461], [4.0, 7.368, 19.339], [5.996, 8.773, 19.365], [5.998, 9.987, 17.255], [3.995, 5.915, 21.322], [3.995, 7.334, 23.324], [5.994, 8.746, 23.366], [5.995, 10.16, 21.371], [3.996, 5.925, 25.328], [3.995, 7.338, 27.321], [5.994, 8.747, 27.375], [5.994, 10.159, 25.367], [3.994, 5.955, 29.329], [3.992, 7.166, 31.441], [5.994, 8.555, 31.276], [5.994, 10.156, 29.395]]}, "run_times": ["r²SCAN+rVV10 relaxation of a strained layer in VASP, 2 runs (4 to 32 atoms): 65 to 4,675 s each on 16 vCPUs (Intel Xeon).", "r²SCAN and HSE06 levels of a strained layer in VASP, 2 runs (4 to 32 atoms): 246 to 1,740 s each on 16 vCPUs (AMD EPYC, Intel Xeon).", "r²SCAN levels of a strained layer, without and with spin–orbit coupling, in VASP, 2 runs (4 to 32 atoms): 62 to 503 s each on 16 vCPUs (Intel Xeon).", "r²SCAN relaxation of the superlattice in VASP (128 atoms): 3,614 s on 60 vCPUs (AMD EPYC)."]}